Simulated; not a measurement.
{"formula": "Ag2PbMnF8", "space_group": "P2/m", "property": "Bader charges", "method": {"name": "r²SCAN+U (U = 1.7 eV on Mn), with Bader's analysis of the density", "program": "our DFT code", "known_error": "In our tests on over 100 crystals, our DFT code's and VASP's mean charges of an element differed by 0.01 e in the median, and by about 0.3 e at most, in perchlorates, where our DFT code's match a calculation with all the electrons."}, "notes": ["Sites are numbered by element in the order of the structure's list, and are given only where an element's atoms differ by 0.05 e or more.", "A Bader charge is not an oxidation state: in a salt it's usually smaller, and in an alloy it also counts how the atoms share the space.", "Our own script averages the atoms' charges, and gives any maximum of the density on a bond between two like atoms of a non-metal or metalloid to those atoms.", "The values leave out spin–orbit coupling.", "The remaining notes are on the crystal's structure and ground state.", "In our tests on five chlorides and bromides, the gap in r²SCAN with a U was up to 1.5 eV too narrow. We have tested no fluoride, whose gap may be several eV too narrow.", "r²SCAN+U can choose the wrong magnetic order, or give one to a crystal that really has none."], "structure": {"cell": {"a": 4.392, "b": 7.304, "c": 5.489, "beta": 95.32}, "sites": [["Ag", "2i", 0, 0.2604, 0], ["Pb", "1g", 0.5, 0, 0.5], ["Mn", "1h", 0.5, 0.5, 0.5], ["F", "2m", 0.0001, 0, 0.7445], ["F", "2n", 0.1535, 0.5, 0.2938], ["F", "4o", 0.3697, 0.3158, 0.6931]], "relaxed_in": "r²SCAN+U (U = 1.7 eV on Mn)", "starting_structure": "a calculated one from the Alexandria database"}, "values": {"mean_charges_e": {"Ag": 0.85, "Pb": 1.64, "Mn": 2.24, "F": -0.7}, "charges_of_unlike_sites_e": {"F1": -0.77, "F2": -0.65, "F3": -0.68}, "mean_basin_volumes_Å3": {"Ag": 19.8, "Pb": 22.0, "Mn": 6.3, "F": 13.3}}, "ground_state": {"method": "r²SCAN+U", "program": "our DFT code", "energy_above_hull_meV_per_atom": 46, "magnetic_order": "antiferromagnetic"}, "notes_on_the_results": {"notes": ["The remaining notes are on the crystal's structure and ground state.", "The crystal's relaxation began in space group P-1 with 12 atoms in the primitive cell, and ended within 0.03 Å of the higher symmetry of space group P2/m."]}, "run_times": {"this_property": ["Our DFT code, r²SCAN+U single point with Bader charges (24 atoms, 120 k-points, spin-polarised): 73 s on 16 vCPUs (Intel Xeon)."]}}